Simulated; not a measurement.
{"subject": "Diffusion of one B adatom on bare θ-TaN(0001), ending in Ta", "series": ["Adatoms on bare θ-TaN(0001), ending in Ta, in which the adatom changes", "B adatoms on bare faces of compounds and semiconductors, in which the substrate changes"], "substrate": "The cell has Ta₄₈N₃₆ and one adatom, in 10.15 × 10.15 Å at 120°, and is 24.1 Å high. The slab was cut from the bulk crystal, with 7 atomic layers, and Ta outermost on both sides. The lowest 3 are held at the bulk's places. Its lattice constants are r²SCAN+rVV10's. θ-TaN has the structure of WC, and isn't the usual hexagonal phase, ε. Barrier films are mostly cubic or amorphous. The clean slab was relaxed in each semilocal method, also from one random shake, which found nothing lower by over 0.02 eV.", "method": {"rev-vdW-DF2": "Plane-wave PAW in the DFT code, with a cutoff of 510 eV (the middle of a smooth one), 3 × 3 k-points centred on Γ, Gaussian smearing of 0.15 eV extrapolated to zero, and a dipole correction. Sites and saddles were run without spin, unless a test of each found a lower magnetic state. Each site and saddle is converged to 0.03 eV/Å on DFT's own forces, and each saddle's DFT curvature along its path is negative or nearly zero, unless a doubt says otherwise. Forces had an SCF tolerance of 1e-6 eV an atom, which is looser than the default. Each energy had the default, and the program's search for lower electronic states. In a magnetic slab that search keeps the order of the slab's moments.", "r²SCAN+rVV10": "Converged in the same way in the same cell, with a cutoff of 510 eV. Its points began at rev-vdW-DF2's, and it had no search of its own for other sites or paths.", "RPBE": "Converged in the same way in the same cell, with a cutoff of 510 eV. Its points began at rev-vdW-DF2's, and it had no search of its own for other sites or paths.", "search": "The learned potential PET-MAD-S v1.6.0 and then PET-OMAD-S v1.0.0, corrected to this case's 14 rev-vdW-DF2 points, proposed the structures. From 6 unlike places it found 2 sites and traced 2 paths between sites. Exchange with the surface's atoms isn't covered. Every energy here is DFT's, but which sites a saddle joins, and the stability of each point in other directions, rest on that corrected potential.", "left_out": "The energies have no zero-point or thermal part, and no spin–orbit coupling. The cell is neutral, and the surface has no defects but those named."}, "known_errors": ["Against 87 measured barriers on flat faces, mostly of metals, r²SCAN+rVV10's median error is 26% (0.08 eV), more often too high than too low, which misses our mark of 20%. Between cases that share an adatom or a substrate and differ by over 0.1 eV, it has the right order in 169 of 186 pairs, with a mean error of 47% of the mean difference. The measurements have errors too, and those of different laboratories sometimes differ severalfold. Only 9 of them aren't on metals (Ge(001), Si(001), TiO2(110), graphene), and there the median error is 31% (0.09 eV), or 26% in PBEsol.", "Against 26 measured adsorption energies of metal atoms, nearly all on metals, r²SCAN+rVV10's median error is 26% (0.53 eV; always guessing the measured median gives 15%), and it binds too strongly in 21. That misses our mark of 10%.", "A harder search from other starts, begun on another potential, was made for 19 random cases of this sort (4 slower ones, on the less symmetric faces above all, had not ended, and may do worse). It changed 1 of 18 barriers by over 0.03 eV (+0.12 eV), and 3 more had a value in only one of the searches. Rearranged structures are only met by chance, and it met one over 0.1 eV below the usual search's lowest in 4 of those cases. In one its lowest site was 0.1 eV (3%) lower.", "Thicker or wider slabs of this sort weren't tried with an adatom."], "meanings": "An adsorption energy is from the clean slab and the free atom, and is negative where the atom binds. A barrier for hopping is the highest saddle on the lowest route that was found from the adatom's lowest site to a copy of it, less that site's energy. A structure counts as rearranged, and not as a site, if an atom of the slab has left its place, or if the adatom lies over 2 Å below where it would touch the slab from above (by covalent radii).", "doubts": ["Some of these results are doubtful; see the notes after them."], "energies_eV": {"barrier for hopping, in the easiest direction": {"rev-vdW-DF2": 0.63, "r²SCAN+rVV10": 0.779, "RPBE": 0.663}, "adsorption energy": {"rev-vdW-DF2": -5.957, "r²SCAN+rVV10": -6.323, "RPBE": -5.684}}, "agreement_between_methods": ["The barrier for hopping spans 0.149 eV among these 3 methods, or 22% of their mean size.", "The adsorption energy spans 0.639 eV among these 3 methods, or 11% of their mean size.", "They agree on the sign of each energy that more than one of them gives."], "rates_per_second": {"about": "At 25, 100, 250 and 400 °C, for crossing one copy of that saddle from the site that its barrier counts from, by transition-state theory with no tunnelling or recrossing. Every method takes rev-vdW-DF2's prefactors, which treat the adatom alone, on a held slab, as a quantum harmonic oscillator. The prefactors haven't been checked against measurements, and an error of 0.1 eV in a barrier changes a rate 49-fold at 25 °C and 5.6-fold at 400 °C.", "hopping, in the easiest direction": {"prefactor": "1.3e13, 1.3e13, 1.2e13, 1.2e13 (from vibrations of 14.6, 14.6 and 16.7 THz at the site, and 17.3 and 17.5 THz across the saddle)", "rev-vdW-DF2": "3.0e2, 4.0e4, 1.1e7, 2.3e8", "r²SCAN+rVV10": "9.1e-1, 3.9e2, 3.9e5, 1.8e7", "RPBE": "8.3e1, 1.4e4, 5.1e6, 1.3e8", "fastest_over_slowest": "3.3e2, 1.0e2, 27, 13"}}, "routes_in_rev-vdW-DF2": {"barrier for hopping, in the easiest direction": "Routes of this height span the whole plane. On the corrected potential one of them has 2 moves, of 1.7 and 1.7 Å, and advances by (-2.5, 1.5) Å."}, "sites_and_saddles_in_rev-vdW-DF2": {"lowest site": {"nearest_neighbours_A": "3 Ta at 2.19", "height_over_the_clean_slab's_outermost_atom_A": 1.36, "most_displaced_atom_of_the_slab": "Ta, by 0.05 Å", "adatom's_Bader_charge_e": -1.12, "adatom's_Hirshfeld_moment_muB": 0.0, "change_in_the_work_function_eV": -0.02, "atoms_around_the_adatom_A": "B 0.00 0.00 0.00; Ta -1.73 0.00 -1.34; Ta 0.87 -1.50 -1.34; Ta 0.87 1.50 -1.34; N -0.85 1.47 -2.81; N 1.70 0.00 -2.81; N -0.85 -1.47 -2.81; Ta -1.71 2.96 -1.36; Ta -1.71 -2.96 -1.36; Ta 3.42 0.00 -1.36"}, "saddle of the hop": {"energy_over_the_lowest_site_eV": 0.63, "nearest_neighbours_A": "2 Ta at 2.13", "height_over_the_clean_slab's_outermost_atom_A": 1.43, "most_displaced_atom_of_the_slab": "Ta, by 0.10 Å", "adatom's_Bader_charge_e": -0.95, "adatom's_Hirshfeld_moment_muB": 0.0, "change_in_the_work_function_eV": 0.09, "adatom's_rough_share_of_the_motion_along_the_path": 0.93, "atoms_around_the_adatom_A": "B 0.00 0.00 0.00; Ta 0.08 1.57 -1.45; Ta 0.08 -1.57 -1.45; Ta -2.41 0.00 -1.37; Ta 2.57 0.00 -1.37; N 0.93 0.00 -2.88; N -1.62 1.46 -2.89; N -1.62 -1.46 -2.89; Ta -2.47 2.95 -1.43; Ta -2.47 -2.95 -1.43; Ta 2.60 -2.93 -1.43; Ta 2.61 2.93 -1.43"}, "other site 1": {"energy_over_the_lowest_site_eV": 0.061, "nearest_neighbours_A": "3 Ta at 2.20", "height_over_the_clean_slab's_outermost_atom_A": 1.42, "most_displaced_atom_of_the_slab": "Ta, by 0.05 Å", "adatom's_Bader_charge_e": -0.97, "adatom's_Hirshfeld_moment_muB": 0.0, "change_in_the_work_function_eV": 0.12, "atoms_around_the_adatom_A": "B 0.00 0.00 0.00; Ta 1.72 0.00 -1.38; Ta -0.86 -1.49 -1.38; Ta -0.86 1.49 -1.38; N 0.00 0.00 -2.88; Ta 1.67 -2.90 -1.42; Ta -3.35 0.00 -1.42; Ta 1.67 2.90 -1.42; N 0.00 -2.95 -2.89; N 2.55 -1.48 -2.89; N -2.56 -1.47 -2.89; N 0.00 2.95 -2.89; N 2.55 1.48 -2.89; N -2.56 1.47 -2.89"}}, "clean_surface": {"work_function_eV": {"rev-vdW-DF2": 5.22, "r²SCAN+rVV10": 5.22, "RPBE": 4.92}, "top_layer's_d_band_centre_from_the_Fermi_level_eV": {"rev-vdW-DF2": {"Ta": 1.27}}, "largest_Hirshfeld_moment_of_an_atom_muB": {"rev-vdW-DF2": 0.0, "r²SCAN+rVV10": 0.32, "RPBE": 0.0}}, "free_atom": {"moment_muB": {"rev-vdW-DF2": 1.0, "r²SCAN+rVV10": 1.0, "RPBE": 1.0}}, "notes_on_the_results": {"doubts": ["For the clean slab, the program warned in r²SCAN+rVV10 that a lower magnetic order may exist.", "For the saddle of the hop and clean slab, the program warned in r²SCAN+rVV10 that it couldn't confirm the electronic state as the lowest.", "The clean slab is magnetic in r²SCAN+rVV10 (up to 0.32 μB on an atom), but not in rev-vdW-DF2 and RPBE. That magnetism may be an error of the functional, which its values then carry."]}, "run_times": ["r²SCAN+rVV10 relaxation of a clean slab (84 atoms): 3,736 s on 16 vCPUs (AMD EPYC).", "rev-vdW-DF2 relaxation of a clean slab, 2 runs (84 atoms): 76 to 416 s each on 16 vCPUs (AMD EPYC).", "search for sites and paths on the learned potential PET-MAD-S v1.6.0 (85 atoms): 166 s on 8 vCPUs (AMD EPYC).", "rev-vdW-DF2 single points that steer the search in the DFT code, 2 runs (85 atoms): 92 to 449 s each on 16 vCPUs (Intel Xeon).", "search for sites and paths on the learned potential PET-OMAD-S v1.0.0, corrected to the DFT points so far, 3 runs (85 atoms): 95 to 143 s each on 8 vCPUs (AMD EPYC, Intel Xeon).", "rev-vdW-DF2 points that settle a minimum, and its search for lower states, in the DFT code, 2 runs (85 atoms): 814 to 1,138 s each on 16 vCPUs (AMD EPYC, Intel Xeon).", "rev-vdW-DF2 points that settle a saddle, and its search for lower states, in the DFT code (85 atoms): 1,155 s on 16 vCPUs (Intel Xeon 6975P-C).", "rev-vdW-DF2 single point of a clean slab, with the search for lower states, in the DFT code (84 atoms): 363 s on 16 vCPUs (AMD EPYC).", "rev-vdW-DF2 states of a free atom in the DFT code (1 atoms): 154 s on 8 vCPUs (AMD EPYC 9755).", "rev-vdW-DF2 single points for the adatom's vibrations in the DFT code, 2 runs (85 atoms): 231 to 332 s each on 16 vCPUs (AMD EPYC).", "r²SCAN+rVV10 single point of a clean slab, with the search for lower states, in the DFT code (84 atoms): 2,567 s on 16 vCPUs (AMD EPYC).", "r²SCAN+rVV10 states of a free atom in the DFT code (1 atoms): 610 s on 8 vCPUs (Intel Xeon).", "r²SCAN+rVV10 points that settle a minimum, and its search for lower states, in the DFT code, 2 runs (85 atoms): 3,005 to 4,893 s each on 16 vCPUs (AMD EPYC, Intel Xeon).", "r²SCAN+rVV10 points that settle a saddle, and its search for lower states, in the DFT code (85 atoms): 7,668 s on 16 vCPUs (Intel Xeon).", "RPBE relaxation of a clean slab, 2 runs (84 atoms): 134 to 441 s each on 16 vCPUs (AMD EPYC).", "RPBE single point of a clean slab, with the search for lower states, in the DFT code (84 atoms): 514 s on 16 vCPUs (AMD EPYC).", "RPBE states of a free atom in the DFT code (1 atoms): 128 s on 8 vCPUs (AMD EPYC 9755).", "RPBE points that settle a minimum, and its search for lower states, in the DFT code, 2 runs (85 atoms): 1,053 to 1,169 s each on 16 vCPUs (AMD EPYC 9755, Intel Xeon).", "RPBE points that settle a saddle, and its search for lower states, in the DFT code (85 atoms): 751 s on 16 vCPUs (AMD EPYC)."]}